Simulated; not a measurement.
{"formula": "Mg2SbN3", "space_group": "Cmc2_1", "property": "shifts of the vibrations at Γ with pressure", "method": {"name": "harmonic modes at Γ, from force constants by perturbation theory in r²SCAN, in cells with 2% less and more volume, with the shape and atoms relaxed", "program": "The DFT code, with our own scripts for the modes and their slopes", "known_error": "In our tests on 14 insulators without moments, half of 62 measured slopes, all under 10 cm⁻¹ per GPa, were met within 0.4, and nine in ten within 1.1."}, "notes": ["A Grüneisen parameter is −d ln ν/d ln V, and a slope is that times the frequency over the bulk modulus, both at zero pressure and 0 K.", "In our tests, two codes' Grüneisen parameters differed by up to 0.15 for lines above 170 cm⁻¹, and mostly by up to 0.4 for those from 90 to 150, and none under 90 was compared. For a line near 90 cm⁻¹ that pressure softens fast, they were −5.9 and −4.4.", "Polar modes are taken at their transverse frequencies.", "The values leave out spin–orbit coupling.", "The remaining notes are on the crystal's structure and ground state.", "The gap in r²SCAN is typically 20 to 30% too narrow, by our tests."], "values": {"highest_mode_slope_cm-1_per_GPa": 5.7, "highest_mode_gruneisen_parameter": 0.96, "least_gruneisen_parameter_of_modes_from_50_cm-1": -0.1, "modes": [{"frequency_cm-1": 139, "symmetry": "A2", "allowed_in": "Raman", "gruneisen_parameter": -0.1, "slope_cm-1_per_GPa": -0.1, "kinetic_energy_and_motion": "Sb 73%"}, {"frequency_cm-1": 146, "symmetry": "A1", "allowed_in": "Raman and infrared", "gruneisen_parameter": 0.1, "slope_cm-1_per_GPa": 0.1, "kinetic_energy_and_motion": "Sb 67%, Mg 18%"}, {"frequency_cm-1": 204, "symmetry": "B2", "allowed_in": "Raman and infrared", "gruneisen_parameter": 0.3, "slope_cm-1_per_GPa": 0.5, "kinetic_energy_and_motion": "Sb 84%"}, {"frequency_cm-1": 223, "symmetry": "A1", "allowed_in": "Raman and infrared", "gruneisen_parameter": 0.48, "slope_cm-1_per_GPa": 0.9, "kinetic_energy_and_motion": "Mg 50%, Sb 35%, N 16%"}, {"frequency_cm-1": 244, "symmetry": "B2", "allowed_in": "Raman and infrared", "gruneisen_parameter": 0.18, "slope_cm-1_per_GPa": 0.3, "kinetic_energy_and_motion": "Mg 50%, Sb 30%, N 20%"}, {"frequency_cm-1": 256, "symmetry": "A2", "allowed_in": "Raman", "gruneisen_parameter": 0.34, "slope_cm-1_per_GPa": 0.7, "kinetic_energy_and_motion": "Mg 70%, N 20%"}, {"frequency_cm-1": 268, "symmetry": "B1", "allowed_in": "Raman and infrared", "gruneisen_parameter": 0.65, "slope_cm-1_per_GPa": 1.4, "kinetic_energy_and_motion": "Mg 82%"}, {"frequency_cm-1": 272, "symmetry": "A2", "allowed_in": "Raman", "gruneisen_parameter": 0.58, "slope_cm-1_per_GPa": 1.3, "kinetic_energy_and_motion": "Mg 83%, N 16%"}, {"frequency_cm-1": 302, "symmetry": "A1", "allowed_in": "Raman and infrared", "gruneisen_parameter": 0.99, "slope_cm-1_per_GPa": 2.4, "kinetic_energy_and_motion": "Mg 67%, Sb 25%"}, {"frequency_cm-1": 311, "symmetry": "B1", "allowed_in": "Raman and infrared", "gruneisen_parameter": 1.0, "slope_cm-1_per_GPa": 2.5, "kinetic_energy_and_motion": "Mg 61%, Sb 25%"}, {"frequency_cm-1": 320, "symmetry": "B2", "allowed_in": "Raman and infrared", "gruneisen_parameter": 1.32, "slope_cm-1_per_GPa": 3.4, "kinetic_energy_and_motion": "Mg 89%"}, {"frequency_cm-1": 332, "symmetry": "A2", "allowed_in": "Raman", "gruneisen_parameter": 1.32, "slope_cm-1_per_GPa": 3.5, "kinetic_energy_and_motion": "Mg 68%, N 26%"}, {"frequency_cm-1": 338, "symmetry": "A1", "allowed_in": "Raman and infrared", "gruneisen_parameter": 0.97, "slope_cm-1_per_GPa": 2.6, "kinetic_energy_and_motion": "Mg 90%"}, {"frequency_cm-1": 343, "symmetry": "B1", "allowed_in": "Raman and infrared", "gruneisen_parameter": 1.03, "slope_cm-1_per_GPa": 2.8, "kinetic_energy_and_motion": "Mg 81%, N 19%"}, {"frequency_cm-1": 379, "symmetry": "B2", "allowed_in": "Raman and infrared", "gruneisen_parameter": 1.23, "slope_cm-1_per_GPa": 3.7, "kinetic_energy_and_motion": "Mg 91%"}, {"frequency_cm-1": 432, "symmetry": "A2", "allowed_in": "Raman", "gruneisen_parameter": 1.83, "slope_cm-1_per_GPa": 6.3, "kinetic_energy_and_motion": "N 74%, Mg 26%; stretches Mg–N"}, {"frequency_cm-1": 444, "symmetry": "B1", "allowed_in": "Raman and infrared", "gruneisen_parameter": 1.64, "slope_cm-1_per_GPa": 5.8, "kinetic_energy_and_motion": "N 84%; stretches Mg–N"}, {"frequency_cm-1": 463, "symmetry": "A1", "allowed_in": "Raman and infrared", "gruneisen_parameter": 1.58, "slope_cm-1_per_GPa": 5.9, "kinetic_energy_and_motion": "N 69%, Mg 30%; stretches Mg–N"}, {"frequency_cm-1": 475, "symmetry": "B1", "allowed_in": "Raman and infrared", "gruneisen_parameter": 1.68, "slope_cm-1_per_GPa": 6.4, "kinetic_energy_and_motion": "N 75%, Mg 25%; stretches Mg–N"}, {"frequency_cm-1": 482, "symmetry": "A2", "allowed_in": "Raman", "gruneisen_parameter": 1.65, "slope_cm-1_per_GPa": 6.4, "kinetic_energy_and_motion": "N 79%, Mg 20%; stretches Mg–N"}, {"frequency_cm-1": 497, "symmetry": "B2", "allowed_in": "Raman and infrared", "gruneisen_parameter": 1.27, "slope_cm-1_per_GPa": 5.1, "kinetic_energy_and_motion": "N 91%; stretches Mg–N"}, {"frequency_cm-1": 501, "symmetry": "A2", "allowed_in": "Raman", "gruneisen_parameter": 1.69, "slope_cm-1_per_GPa": 6.8, "kinetic_energy_and_motion": "N 81%, Mg 19%; stretches Mg–N"}, {"frequency_cm-1": 505, "symmetry": "A1", "allowed_in": "Raman and infrared", "gruneisen_parameter": 1.56, "slope_cm-1_per_GPa": 6.3, "kinetic_energy_and_motion": "N 84%; stretches Mg–N"}, {"frequency_cm-1": 508, "symmetry": "B1", "allowed_in": "Raman and infrared", "gruneisen_parameter": 1.68, "slope_cm-1_per_GPa": 6.8, "kinetic_energy_and_motion": "N 83%, Mg 17%; stretches Mg–N"}, {"frequency_cm-1": 522, "symmetry": "B2", "allowed_in": "Raman and infrared", "gruneisen_parameter": 1.64, "slope_cm-1_per_GPa": 6.9, "kinetic_energy_and_motion": "N 71%, Mg 28%; stretches Mg–N"}, {"frequency_cm-1": 540, "symmetry": "A1", "allowed_in": "Raman and infrared", "gruneisen_parameter": 1.51, "slope_cm-1_per_GPa": 6.5, "kinetic_energy_and_motion": "N 88%; stretches Mg–N"}, {"frequency_cm-1": 574, "symmetry": "B2", "allowed_in": "Raman and infrared", "gruneisen_parameter": 1.15, "slope_cm-1_per_GPa": 5.3, "kinetic_energy_and_motion": "N 94%; stretches Sb–N and Mg–N"}, {"frequency_cm-1": 644, "symmetry": "A1", "allowed_in": "Raman and infrared", "gruneisen_parameter": 1.04, "slope_cm-1_per_GPa": 5.3, "kinetic_energy_and_motion": "N 96%; stretches Sb–N"}, {"frequency_cm-1": 653, "symmetry": "B2", "allowed_in": "Raman and infrared", "gruneisen_parameter": 1.04, "slope_cm-1_per_GPa": 5.5, "kinetic_energy_and_motion": "N 95%; stretches Sb–N"}, {"frequency_cm-1": 716, "symmetry": "A2", "allowed_in": "Raman", "gruneisen_parameter": 1.06, "slope_cm-1_per_GPa": 6.1, "kinetic_energy_and_motion": "N 90%; stretches Sb–N"}, {"frequency_cm-1": 721, "symmetry": "B1", "allowed_in": "Raman and infrared", "gruneisen_parameter": 1.06, "slope_cm-1_per_GPa": 6.1, "kinetic_energy_and_motion": "N 91%; stretches Sb–N"}, {"frequency_cm-1": 730, "symmetry": "B2", "allowed_in": "Raman and infrared", "gruneisen_parameter": 1.0, "slope_cm-1_per_GPa": 5.8, "kinetic_energy_and_motion": "N 97%; stretches Sb–N"}, {"frequency_cm-1": 741, "symmetry": "A1", "allowed_in": "Raman and infrared", "gruneisen_parameter": 0.96, "slope_cm-1_per_GPa": 5.7, "kinetic_energy_and_motion": "N 96%; stretches Sb–N"}], "bulk_modulus_GPa": 125, "percent_change_of_axes_for_1_percent_of_volume": {"a": 0.29, "b": 0.33, "c": 0.39}}, "structure": {"cell": {"a": 10.257, "b": 5.897, "c": 5.357}, "sites": [["Mg", "8b", 0.1703, 0.1622, 0], ["Sb", "4a", 0, 0.3244, 0.4942], ["N", "4a", 0, 0.347, 0.8752], ["N", "8b", 0.1606, 0.1745, 0.3893]], "relaxed_in": "r²SCAN", "starting_structure": "a calculated one from the Materials Project"}, "ground_state": {"method": "r²SCAN", "program": "dft", "energy_above_hull_meV_per_atom": 0, "magnetic_order": "none"}, "notes_on_the_results": {"notes": ["A separate calculation of its harmonic spectrum, by frozen waves, found no imaginary mode at its own wavevectors.", "The remaining notes are on the crystal's structure and ground state.", "An estimate puts this formula's other structure higher. It rests on a stored DFT result in the DFT code's r²SCAN+rVV10, shifted by a fit to the scale of the DFT code's r²SCAN. Only the shift depends on a structure that a learned potential relaxed."]}, "run_times": {"this_property": ["r²SCAN relaxation in a fixed cell, 3 runs (12 atoms, 240 k-points): from 8 s (3 steps) to 58 s (4 steps) on 16 vCPUs, summing to 81 s.", "r²SCAN relaxation in a fixed cell (12 atoms, 240 k-points, 5 steps): 28 s on 4 vCPUs (AMD EPYC 9R45).", "r²SCAN relaxation in a fixed cell, 4 runs (12 atoms, 240 k-points): from 10 s (2 steps) to 16 s (3 steps) on 16 vCPUs, summing to 51 s.", "r²SCAN DFPT Γ-point phonons with their ground state, 3 runs (12 atoms, 96 k-points): 24 to 25 s each on 16 vCPUs (AMD EPYC), summing to 74 s.", "Together these used 57 vCPU-minutes."]}}